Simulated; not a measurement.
{"formula": "Ba4PbO5", "space_group": "I4", "property": "refractive index and optical absorption", "method": {"name": "r²SCAN by independent particles, moved to HSE06's gap, without excitons, local fields, phonons or spin–orbit coupling", "program": "dft", "known_error": "In our tests on 54 crystals with direct gaps over 1.2 eV, it missed the refractive index measured below the gap by 3% on average, while Abbe numbers were about a quarter too high, and absorption near the edge was often only half the measured."}, "notes": ["If p, d or f levels of Pb form a band edge, spin–orbit coupling mixes them, which can brighten a weak or forbidden transition, though not one that parity forbids, and can shrink the spread between polarisations.", "The onsets share the error of HSE06's gap. In our tests on 150 semiconductors to which it gave 1 to 4 eV, HSE06 missed the measured gap by 0.3 eV on average, and was up to about 1 eV too narrow in ionic ones.", "Coordinates of k are in the reciprocal axes of the conventional cell.", "The remaining notes are on the crystal's structure and ground state.", "The gap in r²SCAN is typically 20 to 30% too narrow, by our tests."], "values": {"refractive_index_at_long_wavelengths": 2.09, "electronic_permittivity": 4.36, "refractive_index_at_589_nm": 2.17, "refractive_index_at_589_nm_by_polarisation": {"across c": 2.18, "along c": 2.13}, "birefringence_at_long_wavelengths": 0.045, "birefringence_at_589_nm": 0.055, "abbe_number": 19, "onset_of_direct_absorption_at_1_per_μm_eV": 3.85, "onset_above_band_gap_eV": 0.47, "onset_of_direct_absorption_at_10_per_μm_eV": 4.33, "direct_absorption_at_589_nm_per_μm": 0, "efficiency_of_an_ideal_solar_cell_0.5_μm_thick_by_direct_absorption_percent": 0.2}, "structure": {"cell": {"a": 8.592, "c": 5.591}, "sites": [["Ba", "8c", 0.1034, 0.2981, 0], ["Pb", "2a", 0, 0, 0.4957], ["O", "2a", 0, 0, 0.1111], ["O", "8c", 0.0974, 0.3023, 0.4978]], "relaxed_in": "r²SCAN", "starting_structure": "a calculated one from the Alexandria database"}, "ground_state": {"method": "r²SCAN", "program": "dft", "energy_above_hull_meV_per_atom": 33, "magnetic_order": "none"}, "notes_on_the_results": {"notes": ["Every transition is moved up by 0.76 eV, which makes the least direct gap 3.78 eV, as in HSE06. The band gap in HSE06 is 3.37 eV, and without phonons nothing is absorbed between the two.", "The transition across r²SCAN's least direct gap, at the zone-boundary point k = (0.5, 0.5, 0), is weak: its Kane energy 2|p|²/m is 0.16 eV, as a mean over polarisations (0.23 across c and 0.00 along c). The first transition at that point whose mean Kane energy is 1 eV or more lies 1.32 eV higher.", "Some polarisation reaches 1 per μm at 3.81 eV, and at 4.12 eV all of them do, a spread of 0.31 eV. By axis, it is first reached at 3.81 eV across c and 4.12 eV along c.", "Up to 11 eV, the mean ε₂, smoothed by 0.1 eV, has peaks of 6.0 at 5.3 eV and 4.1 at 9.2 eV."]}, "run_times": {"this_property": ["HSE06 single point with band energies (10 atoms, 45 k-points, bands at 5 k-points): 33 s on 16 vCPUs (Intel Xeon).", "r²SCAN single point with independent-particle optics (10 atoms, 96 k-points, 48-point k-mesh for the optics, 102 bands, k·p interpolation between the k-points): 27 s on 4 vCPUs (AMD EPYC).", "r²SCAN single point with independent-particle optics (10 atoms, 96 k-points, 1 k-point for the optics, 39 empty bands): 31 s on 4 vCPUs (Intel Xeon).", "Together these used 13 vCPU-minutes."]}}